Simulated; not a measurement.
{"film": "amorphous In–Ga–Zn oxide (In:Ga:Zn = 2:1:2)", "defect": "one added F", "series": "Added F atoms in amorphous In–Ga–Zn oxide (In:Ga:Zn = 2:1:2), from site to site", "method": "Plane-wave PAW DFT in our DFT code, at the one k-point (¼, ¼, ¼) and at the film's own fixed lattice. r²SCAN found the structures, with the middle of a smooth cutoff at 330 eV in the searches and then at 540 eV. HSE06, DD-PBE0 and HISS are single points at those structures, at 510 eV. DD-PBE0 has 1/ε∞ = 0.265 of exact exchange, by the film's calculated ε∞, and HISS is a double range-separated hybrid. An even number of electrons was relaxed without spin, and then tested for a lower magnetic state in r²SCAN, but not in the hybrids. \"HSE06, relaxed\" is no single point, but has each structure converged again in HSE06. At each charge DFT relaxed starting structures about the site. Where a first round of those gave a form of the wanted sort, with an even number of electrons, a learned potential proposed more. The lowest form of that sort was taken, which needn't be the lowest in the cell. Where hops were searched, it then settled, step by step, into any lower minimum that it reaches with its charge kept, either over less than 0.2 eV or, if that minimum is no hop away, by a way no higher than its lowest hop. The film wasn't annealed about it. Only the ion F⁻ was searched, between the film's atoms or in the place of an O that it pushes out. The first starts lay within about 3.5 Å of the chosen O, and were followed wherever they relaxed to. A formation energy has the Fermi level at the same method's conduction edge, counts F from ½F₂ at rest, and has Kumagai and Oba's correction for a charge's images. The edges are from a 2×2×2 mesh through Γ. Electrons that spread over more than a quarter of the atoms are the band's, and give no value. Atoms' charges and spins, lengths and harmonic wavenumbers are r²SCAN's, the last with all but the defect's own atoms held. A free energy adds the ideal gases, those atoms' modes and an O₂'s spin states, less the chosen O's three modes for each O of the film that those atoms include or replace, and no other change in the film's vibrations or edges. To see whether the glass itself had relaxed, each of r²SCAN's forms was undone and relaxed, which can miss a gain. A form one hop away wasn't, and may include one. It's the end of a hop that was recorded, and others may end lower. In, Ga and Zn count as bonded to O, F or N within 2.65, 2.35 and 2.5 Å, and to Cl within 0.35 more. Two anions are bonded within 2.1 Å, or 2.3 with Cl. A metal's count of O leaves out an added O₂. Its bond to O is broken or made if it passes that length by 0.15 Å on both sides. Coordinates are in Å from the middle of the defect's anions, or from the O that has most of a lone hole, as are a form's distances to the chosen site and to other forms. The film's change leaves out any atom that is added or taken out, with its bonds.", "film's_making": "The film is modelled by 7 cubic, periodic and stoichiometric cells of 161 atoms, with no surface and no hydrogen of their own. A learned potential cooled each from a melt, at 10 K/ps from 1,900 to 700 K, at no pressure. 1 more of this film's cells was dropped for beginning to crystallise. r²SCAN relaxed the cells to zero pressure, though a cube keeps a shear stress of about 1 GPa, and aged them: it put a vacancy (neutral, and +2) or a proton at each O, or a hydride beside each metal atom, relaxed, undid that and relaxed again, and kept any form that was over 0.04 eV lower with no O–O or metal–metal bond. A wider search can still find lower ones. A sputtered or ALD film isn't made so, and its structure may differ.", "known_errors": "At 30 sites of ten such defects in three compositions, r²SCAN's search was repeated with up to twice the starts and other random shakes. Of their 55 forms, 51 kept their energy within 0.05 eV. The other four differed by 0.3 to 0.5 eV (20 to 35% of r²SCAN's mean gap), two each way, so a search can miss a lower form. In cells four times as large, relaxed again in r²SCAN at the lower cutoff and with no new search, 55 formation energies moved by 0.13 eV, and 39 levels by 0.12 (root mean squares; both about 9% of that gap). Those of charged added O, of two holes and of two trapped electrons moved by up to 0.5. At the same structures, 16 r²SCAN levels differed in VASP by 0.04 eV, and 47 formation energies by 0.08 (root mean squares; 3 and 6% of that gap).", "lab_check": "No energy or level of this defect in an amorphous film was compared with a measurement, so those and their trends with composition are unchecked. In crystals, the enthalpies of making ZnF₂ and GaF₃ from their metals' oxides and F₂, with O₂ given off, were compared with measured ones, at 298 K and with r²SCAN's harmonic modes. HSE06's were 2.5% off (0.05 eV for each F; a root mean square), within our bar of 0.2 eV, r²SCAN's and DD-PBE0's 3%, and HISS's 6%. HSE06's gap of amorphous InGaZnO₄ is 21% under measured ones, and DD-PBE0's and HISS's are 8 to 9% over.", "cell": {"atoms": "In28 Ga14 Zn28 O91", "side_Å": 12.74, "film's_density_g/cm³": 6.03}, "site": "cell 1, site 93, an O that was chosen at random, apart from its cell's others", "cell's_gap_eV": {"r²SCAN": 1.28, "HSE06": 2.4, "DD-PBE0": 3.24, "HISS": 3.3, "HSE06, relaxed": 2.45}, "calculated_static_permittivity_in_the_correction": 13.2, "charges": [{"charge": "−1", "starting_structures": "54", "it_is": "a fluoride ion", "its_anions": [{"atom": "F", "its_metals_(and_how_many_O_each_has)": "Zn at 2.18 Å (4 O), In at 2.30 Å (5 O), In at 2.45 Å (5 O)", "Bader_charge_e": -0.82}], "from_the_chosen_site_Å": 4.56, "film's_change": {"furthest_move": "O by 0.53 Å", "move_over_0.5_Å": "1 O"}, "atoms_within_3.5_Å_xyz": "F 0.00 0.00 0.00; Zn -0.37 1.65 1.37; In -1.81 0.63 -1.28; In 0.25 -1.47 1.95; Zn 2.09 -1.39 -0.34; O 0.47 -2.61 0.17; O -2.21 1.35 0.72; O 1.00 2.65 0.26; O 0.38 0.48 2.80; O 2.87 0.46 -0.64; O -2.60 -1.31 -1.01; O -0.92 0.12 -3.07; O 2.35 -1.32 1.76; O -1.95 -1.51 2.25; Ga 0.52 2.98 -1.52; O 1.95 -1.28 -2.48; O -1.27 2.71 -1.64; Ga 2.79 2.05 0.27", "its_own_atoms'_wavenumbers_cm⁻¹": [288, 240, 182], "formation_energy_eV": {"r²SCAN": -3.05, "HSE06": -2.96, "DD-PBE0": -3.34, "HISS": -3.51, "HSE06, relaxed": -2.98}, "of_which_the_images'_correction_in_r²SCAN_eV": 0.1, "to_add_for_a_free_energy_eV": {"against": "1 bar of F₂", "100 °C": 0.31, "250 °C": 0.42}}], "note_on_the_runs": "A run of rough relaxations has up to four, with the time of all and the steps of the longest.", "run_times": ["rough r²SCAN relaxations of a search, in our DFT code, 16 runs (161 to 162 atoms): 85 to 1,851 s each on 4 vCPUs (AMD EPYC, Intel Xeon).", "relaxations with a learned potential, and not DFT (162 atoms): 9 s on one shared H100.", "r²SCAN relaxation and single point, in our DFT code (162 atoms): 156 s on 8 vCPUs (AMD EPYC).", "single points in HSE06, DD-PBE0, HISS, with the search for lower states, in our DFT code (162 atoms): 47 s on one H100.", "HSE06 relaxation and single point, in our DFT code (162 atoms): 27 s on one H100.", "r²SCAN force constants by finite differences, in our DFT code, 2 runs (161 to 162 atoms): 252 to 413 s each on 8 vCPUs (AMD EPYC, Intel Xeon).", "the molecule F₂ in each method, with its modes, in our DFT code (2 atoms): 199 s on 8 vCPUs (AMD EPYC).", "rough r²SCAN relaxations of a search, in our DFT code (161 atoms): 8 s on one H200.", "r²SCAN relaxation and single point, in our DFT code (161 atoms): 17 s on one H200.", "single points in HSE06, DD-PBE0, HISS, with the search for lower states, in our DFT code (161 atoms): 44 s on one H200.", "HSE06 relaxation and single point, in our DFT code (161 atoms): 26 s on one H200.", "single points in r²SCAN, HSE06, DD-PBE0, HISS, with the search for lower states, in our DFT code (161 atoms): 134 s on one H200.", "single points in HSE06, with the search for lower states, in our DFT code (161 atoms): 34 s on one H200."]}